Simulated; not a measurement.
{"formula": "Cs2AcUS4", "space_group": "P2/m", "property": "refractive index and optical absorption", "method": {"name": "r²SCAN+rVV10 by independent particles, moved to HSE06's gap, without excitons, local fields, phonons or spin–orbit coupling", "program": "dft"}, "notes": ["The remaining notes are on the crystal's structure and ground state.", "A partly filled 5f shell has several states in r²SCAN, and a calculation can end in one that is up to 0.1 eV per atom above the lowest, with another gap and another ranking of the magnetic orders.", "The ground state's moments on uranium are the spins alone, without the orbital moments that spin–orbit coupling brings. The real moments on uranium, and their order, may be quite different, or they may vanish.", "r²SCAN puts the filled 5f levels of uranium too high and the empty ones too low, so the real gap may be much wider than r²SCAN's.", "r²SCAN+rVV10 can choose the wrong magnetic order, or give one to a crystal that really has none."], "caution": "Some of these results are doubtful; see the notes after them.", "structure": {"cell": {"a": 7.493, "b": 4.321, "c": 8.427, "beta": 107.23}, "sites": [["Cs", "1a", 0, 0, 0], ["Cs", "1e", 0.5, 0.5, 0], ["Ac", "1f", 0, 0.5, 0.5], ["U", "1g", 0.5, 0, 0.5], ["S", "2m", 0.2439, 0, 0.6933], ["S", "2n", 0.2834, 0.5, 0.3128]], "relaxed_in": "r²SCAN+rVV10", "starting_structure": "a calculated one from the Alexandria database"}, "values": {"refractive_index_at_589_nm": null, "onset_of_direct_absorption_at_1_per_μm_eV": null}, "ground_state": {"method": "r²SCAN+rVV10", "program": "dft", "energy_above_hull_meV_per_atom": 14, "magnetic_order": "ferromagnetic", "kind_of_order_is_decided_in_this_method": false}, "notes_on_the_results": {"notes": ["The unshifted direct gap is under 0.15 eV. The dipoles grow as one over that gap, and a shift doesn't shrink them, so the absorption near the edge can be far too high. So none of the figures in these notes is given as a value.", "Optical spectrum by independent particles, in the DFT code with r²SCAN+rVV10, without excitons, local fields, phonons or spin–orbit coupling. Every transition is moved up by 0.76 eV, which makes the least direct gap 0.82 eV, as in HSE06. That is also its band gap.", "The transition across r²SCAN+rVV10's least direct gap, at Γ, is weak: its Kane energy 2|p|²/m is 0.16 eV, as a mean over polarisations. No transition at that point up to 3.0 eV higher has a mean Kane energy of 1 eV.", "Averaged over polarisations, absorption reaches 1 per μm (10⁴ cm⁻¹) at 0.82 eV, which is at the band gap of 0.82 eV, and 10 per μm at 3.98 eV. At 589 nm (2.10 eV) it is 5.1 per μm.", "Some polarisation reaches 1 per μm at 0.82 eV, and at 1.05 eV all of them do, a spread of 0.23 eV. The first polarisation lies along b and the last perpendicular to the ab plane, 90° apart.", "Up to 8 eV, the mean ε₂, smoothed by 0.1 eV, has peaks of 3.4 at 1.0 eV and 4.3 at 5.7 eV.", "With the ions held, the mean permittivity is 6.27 in the static limit, for a long-wave index of 2.50 and a birefringence of 0.576. At 589 nm the mean refractive index is 2.02 (1.92 along a, 2.04 along b and 2.12 perpendicular to the ab plane), with a birefringence of 0.194. That photon's energy lies above the direct gap, so the index there is the real part of a complex one, and can change fast with the wavelength. The mean index rises by 0.0552 from 656 to 486 nm, for an Abbe number of 18.6, which doesn't count, since the crystal absorbs at or near those wavelengths.", "Sunlight (AM1.5G) offers 53.4 mA/cm² above the band gap of 0.82 eV, of which a film 500 nm thick on a mirror, with no reflection at its front, absorbs 53.2. With only the radiative loss of a perfect absorber with that gap, the film's efficiency would be 26.1%.", "The shift exceeds the gap that it corrects, so the strength of the absorption near the edge is uncertain. In a magnet one shift for all transitions is crude, and those within an ion's own shell, which colour many such crystals, are missing. With uranium, spin–orbit coupling could lower the edge by anything from almost nothing to about 1.2 eV, and no value from this spectrum is corrected for that. If p, d or f levels of uranium form a band edge, spin–orbit coupling mixes them, which can brighten a weak or forbidden transition, though not one that parity forbids, and can shrink the spread between polarisations. r²SCAN+rVV10 misplaces the f levels of uranium, so the transitions from or to them are unreliable.", "The remaining notes are on the crystal's structure and ground state.", "The magnetic order is undecided, since the lowest states are too close to rank with confidence."], "on_the_method": {"known_error": "Our tests don't cover a spectrum that fails its checks."}}, "run_times": {"this_property": ["HSE06 single point with band energies, 3 runs (8 atoms, 45 k-points, spin-polarised): from 12 min (bands at 8 k-points) to 18 min (bands at 7 k-points) on 16 vCPUs, summing to 47 min.", "PBEsol+U single point, 2 runs (8 atoms, 12 k-points, spin-polarised): 20 s to 3.2 min each on 4 vCPUs (Intel Xeon).", "PBEsol+U search for the lowest filling of the orbitals (8 atoms, 12 k-points, spin-polarised, light settings): 2.4 min on 4 vCPUs (Intel Xeon).", "r²SCAN+rVV10 single point with independent-particle optics (8 atoms, 384 k-points, 70 empty bands, k·p interpolation between the k-points, spin-polarised): 11 min on 32 vCPUs (AMD EPYC).", "r²SCAN+rVV10 single point with independent-particle optics (8 atoms, 384 k-points, 1 k-point for the optics, 36 empty bands, spin-polarised): 3.3 min on 16 vCPUs (AMD EPYC).", "Together these used 20 vCPU-hours."]}}